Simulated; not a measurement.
{"material": "amorphous SiO₂/largely crystalline HfO₂ with an oxide layer of 75% Rb and 25% Ge", "family": "dipole layers between amorphous silica and largely crystalline hafnia", "design": {"dopant": "Rb", "codopant": "Ge", "share": 25}, "added_cations_1e14_per_cm2": {"Ge": 1.81, "Rb": 5.44}, "method": "Learned potentials made this structure. NEP89 quenched the two films, and PET-MAD relaxed them, and then, with every mass set to 25 u, melted the middle of the stack at 5000 K, held it at 3200 K for 4.5 ps, cooled it to 1400 K in 9 ps and then to 100 K, and relaxed it. r²SCAN at 500 eV (PAW, Γ point, dipole correction) then relaxed it for up to 12 steps, towards 0.12 eV/Å. Atoms tagged 0 stayed where the potentials put them, and those tagged 2 moved as one body. The undoped stacks' and crystalline oxides' values were calculated beforehand in the DFT code, with the same PAW files. A threshold shift is the vacuum step of a blank, which is the same stack with a layer of HfO₂, less this stack's.", "check_against_measurements": "This method missed its check: for six elements, differences between mean shifts were 0.32 V off, where 0.25 was allowed and predicting no change gives 0.44. That supports a large change's direction, and not its size. The other quantities are unchecked. No measured shift was compared for Ge. No measured shift was compared for Rb.", "limits": "There is no silicon channel, gate metal or fixed charge, and the layer was put at the interface by hand. The potentials have no explicit long-range electrostatics. PET-MAD's energies favour large dipoles more than r²SCAN's do, so it probably exaggerates differences between layers. The slab's free faces can set its gap. The melt's height is fixed by an assumed volume for each oxide, which the added thickness mostly repeats.", "note": "This is one small glass. Its step scatters from glass to glass by 0.6 to 1.2 V, depending on the layer, so only the mean of many is a prediction. A state's shares are as the DFT code divides it among the atoms, and another division would give other shares.", "zero_of_the_shifts": "The blank only adds HfO₂ to HfO₂, which should shift nothing, yet its vacuum step lies 0.26 ± 0.05 V from that of the stack with no layer, for an unknown cause. So the zero of these shifts is unsure by about that much, and those from the blank were mostly more negative than the measured ones.", "threshold_shift_of_all_cells_V": {"mean": -1.638, "standard_error": 0.102, "cells": 123, "mean_from_the_stack_with_no_layer": -1.373}, "r2SCAN": {"vacuum_step_hafnia_less_silica_eV": -0.036, "slab_gap_eV": 3.923, "highest_filled_state_shares": {"O": 0.94, "Si": 0.0, "Hf": 0.05, "Rb": 0.0, "Ge": 0.0}, "lowest_empty_state_shares": {"O": 0.54, "Si": 0.07, "Hf": 0.19, "Rb": 0.19, "Ge": 0.02}, "threshold_shift_V": -1.667, "largest_force_left_eV_per_angstrom": 0.115, "dopants": {"Ge": {"effective_coordination_number": 4.36, "oxygen_bond_angstrom": 1.799, "share_of_its_oxygens_on_Si": 0.25, "share_of_its_oxygens_on_Hf": 0.75}, "Rb": {"effective_coordination_number": 6.17, "oxygen_bond_angstrom": 2.905, "share_of_its_oxygens_on_Si": 0.69, "share_of_its_oxygens_on_Hf": 0.36}}, "Si_O_Si_bridges": 45, "oxygens_on_one_Si": 6, "O_O_bonds": 0}, "structure_from_the_learned_potentials": {"cell_angstrom": [10.5, 10.5, 29.0], "elements": "O O O O O Si Si Si Si O Si Si O O O O O O O O Si Si O O Si Si O O O O Si O O Si Si O O Si O O Si Si Si Si O Si O O O O O O Si Si O O O Si O O O O O Si O O O O O Si O O Hf O Hf Hf Hf Hf O O O O O O O O O O O Hf O O O O O O O O O O O O O O Hf Hf Hf O O O O O Hf Hf Hf O O O O O Hf Hf Hf Hf Hf Hf O Hf O Hf Hf O O O O O Hf Hf O O Hf O O O O Rb O O Rb O Rb O O Ge Rb O Rb Ge Rb", "tags": "011010011110010011100101011000111100001111111011100001110000000000111001221111211121211221222121121212211212212121211212122122221122111121222112111111111111111", "positions_angstrom": [[1.5, 6.109, 8.476], [0.237, 1.56, 11.566], [8.259, 0.614, 11.923], [9.453, 1.032, 5.149], [10.363, 9.56, 11.771], [4.208, 8.184, 6.154], [9.647, 2.476, 5.944], [7.3, 4.301, 11.88], [0.493, 8.06, 11.512], [3.993, 9.277, 10.559], [7.482, 3.504, 9.198], [3.072, 6.487, 8.343], [7.533, 4.379, 7.846], [8.937, 4.486, 11.976], [8.498, 3.562, 5.531], [2.8, 2.696, 7.468], [2.245, 1.726, 9.784], [0.861, 3.922, 10.769], [4.595, 7.039, 12.096], [9.347, 2.106, 7.507], [7.524, 4.675, 6.259], [9.808, 4.39, 10.556], [7.769, 8.031, 7.588], [2.562, 2.646, 12.272], [6.704, 9.218, 7.618], [0.108, 6.808, 8.828], [4.117, 4.5, 13.144], [3.265, 4.152, 5.384], [8.193, 6.123, 5.875], [9.105, 8.671, 5.348], [1.488, 2.43, 11.077], [6.768, 2.812, 12.227], [9.355, 0.37, 9.611], [6.759, 1.176, 12.159], [9.963, 10.041, 5.661], [0.976, 9.902, 5.141], [5.645, 8.907, 6.433], [2.952, 1.328, 8.333], [5.732, 0.572, 11.045], [2.351, 3.464, 14.946], [5.026, 5.894, 13.251], [3.571, 7.784, 11.069], [9.677, 0.395, 11.189], [3.311, 3.15, 13.669], [10.248, 6.965, 12.337], [2.338, 2.895, 5.912], [6.567, 2.274, 9.21], [3.596, 6.703, 9.846], [9.699, 5.727, 9.634], [3.351, 7.867, 7.507], [0.69, 3.065, 5.78], [9.98, 10.101, 7.283], [4.397, 5.188, 6.022], [5.058, 10.29, 9.813], [6.02, 9.19, 9.094], [5.037, 6.641, 14.613], [5.934, 4.643, 5.819], [2.359, 10.478, 5.756], [3.961, 5.355, 7.591], [3.424, 9.337, 5.334], [2.252, 0.192, 7.388], [2.692, 1.472, 5.162], [4.458, 0.77, 8.597], [8.807, 7.499, 6.481], [10.143, 7.243, 7.344], [4.354, 6.725, 5.407], [0.325, 8.021, 9.851], [9.016, 3.245, 9.759], [6.94, 4.666, 10.337], [9.003, 0.622, 8.064], [7.481, 0.161, 7.635], [2.137, 8.021, 11.774], [4.015, 5.092, 23.43], [5.165, 3.341, 23.855], [8.03, 8.511, 19.614], [5.465, 3.306, 18.251], [0.367, 7.16, 18.699], [0.786, 0.009, 17.87], [10.415, 3.351, 23.859], [2.201, 0.419, 16.331], [3.804, 6.645, 19.498], [8.954, 6.537, 18.81], [2.723, 3.349, 23.806], [5.614, 0.091, 16.125], [5.486, 5.092, 22.041], [1.757, 10.374, 19.87], [10.011, 1.354, 19.03], [5.485, 8.594, 22.038], [10.412, 10.35, 23.854], [3.167, 2.162, 16.428], [7.97, 10.348, 23.804], [8.012, 8.598, 21.847], [5.486, 1.596, 22.036], [1.835, 1.981, 18.124], [2.72, 10.346, 23.801], [7.068, 8.824, 17.981], [1.556, 3.346, 20.242], [2.764, 1.601, 21.846], [7.366, 1.765, 17.913], [2.763, 8.6, 21.842], [9.197, 3.703, 19.676], [5.162, 10.344, 23.851], [5.16, 6.842, 23.853], [6.595, 4.918, 18.06], [5.572, 10.144, 18.118], [1.351, 10.351, 22.328], [3.144, 1.475, 19.791], [8.014, 5.097, 21.849], [10.411, 6.847, 23.855], [4.249, 8.779, 17.888], [7.969, 6.851, 23.804], [7.17, 10.422, 20.073], [6.604, 3.345, 22.329], [8.226, 1.737, 19.785], [1.354, 3.351, 22.33], [4.335, 10.258, 19.964], [6.865, 6.901, 20.27], [8.015, 1.6, 21.848], [3.622, 4.067, 17.719], [7.972, 3.348, 23.806], [2.938, 4.891, 19.605], [4.013, 8.594, 23.427], [9.263, 8.597, 23.432], [7.72, 5.16, 19.657], [6.6, 6.844, 22.33], [9.266, 5.097, 23.433], [2.719, 6.849, 23.797], [4.018, 1.594, 23.43], [1.142, 5.221, 18.276], [0.288, 3.332, 18.56], [6.602, 10.346, 22.329], [0.235, 8.6, 22.042], [4.192, 3.314, 19.989], [6.763, 3.242, 20.132], [4.397, 1.457, 18.124], [1.637, 8.497, 17.905], [9.267, 1.6, 23.433], [3.141, 8.576, 19.555], [0.236, 1.603, 22.042], [2.764, 5.094, 21.844], [1.349, 6.848, 22.326], [7.718, 2.005, 15.178], [1.417, 7.018, 20.271], [0.235, 5.098, 22.04], [9.694, 0.317, 16.626], [3.329, 6.484, 16.515], [5.29, 2.813, 16.19], [4.115, 1.866, 14.294], [4.365, 3.782, 10.073], [9.757, 3.141, 16.801], [3.755, 9.448, 14.325], [6.212, 0.618, 13.56], [9.873, 8.973, 18.996], [8.687, 1.746, 16.606], [10.45, 4.776, 14.299], [6.564, 5.401, 12.815], [7.204, 6.877, 16.144], [5.982, 1.489, 15.135], [7.675, 7.68, 11.182]]}, "structure_after_r2SCAN": {"cell_angstrom": [10.5, 10.5, 29.0], "elements": "O O O O O Si Si Si Si O Si Si O O O O O O O O Si Si O O Si Si O O O O Si O O Si Si O O Si O O Si Si Si Si O Si O O O O O O Si Si O O O Si O O O O O Si O O O O O Si O O Hf O Hf Hf Hf Hf O O O O O O O O O O O Hf O O O O O O O O O O O O O O Hf Hf Hf O O O O O Hf Hf Hf O O O O O Hf Hf Hf Hf Hf Hf O Hf O Hf Hf O O O O O Hf Hf O O Hf O O O O Rb O O Rb O Rb O O Ge Rb O Rb Ge Rb", "tags": "011010011110010011100101011000111100001111111011100001110000000000111001221111211121211221222121121212211212212121211212122122221122111121222112111111111111111", "positions_angstrom": [[1.5, 6.109, 8.476], [0.239, 1.625, 11.544], [8.274, 0.692, 11.941], [9.453, 1.032, 5.149], [10.38, 9.618, 11.742], [4.208, 8.184, 6.154], [9.647, 2.476, 5.944], [7.292, 4.388, 11.852], [0.511, 8.124, 11.474], [3.942, 9.355, 10.493], [7.443, 3.535, 9.206], [3.072, 6.487, 8.343], [7.533, 4.379, 7.846], [8.93, 4.55, 11.934], [8.498, 3.562, 5.531], [2.8, 2.696, 7.468], [2.23, 1.738, 9.764], [0.834, 3.967, 10.656], [4.696, 7.226, 12.018], [9.347, 2.106, 7.507], [7.524, 4.675, 6.259], [9.777, 4.426, 10.514], [7.769, 8.031, 7.588], [2.561, 2.797, 12.169], [6.704, 9.218, 7.618], [0.118, 6.827, 8.824], [4.093, 4.745, 12.919], [3.265, 4.152, 5.384], [8.193, 6.123, 5.875], [9.105, 8.671, 5.348], [1.47, 2.5, 11.021], [6.749, 2.897, 12.14], [9.338, 0.39, 9.614], [6.767, 1.257, 12.16], [9.963, 10.041, 5.661], [0.976, 9.902, 5.141], [5.645, 8.907, 6.433], [2.952, 1.328, 8.333], [5.782, 0.557, 11.05], [2.316, 3.808, 14.749], [5.061, 6.07, 13.177], [3.582, 7.862, 11.034], [9.678, 0.455, 11.193], [3.29, 3.438, 13.518], [10.25, 7.03, 12.278], [2.338, 2.895, 5.912], [6.514, 2.313, 9.195], [3.591, 6.738, 9.842], [9.671, 5.766, 9.599], [3.351, 7.867, 7.507], [0.69, 3.065, 5.78], [9.98, 10.101, 7.283], [4.397, 5.188, 6.022], [5.074, 10.319, 9.812], [6.017, 9.196, 9.089], [5.048, 6.793, 14.547], [5.934, 4.643, 5.819], [2.359, 10.478, 5.756], [3.961, 5.355, 7.591], [3.424, 9.337, 5.334], [2.252, 0.192, 7.388], [2.692, 1.472, 5.162], [4.458, 0.77, 8.597], [8.807, 7.499, 6.481], [10.143, 7.243, 7.344], [4.354, 6.725, 5.407], [0.349, 8.063, 9.814], [8.973, 3.265, 9.751], [6.927, 4.731, 10.3], [9.003, 0.622, 8.064], [7.481, 0.161, 7.635], [2.147, 8.065, 11.747], [3.939, 5.744, 23.274], [5.089, 3.994, 23.699], [7.988, 9.137, 19.463], [5.403, 3.942, 18.071], [0.308, 7.766, 18.514], [0.68, 0.596, 17.764], [10.339, 4.003, 23.703], [2.152, 0.938, 16.237], [3.705, 7.263, 19.391], [8.886, 7.186, 18.675], [2.647, 4.001, 23.649], [5.497, 0.649, 16.09], [5.41, 5.745, 21.885], [1.659, 11.019, 19.739], [9.931, 1.996, 18.889], [5.408, 9.246, 21.882], [10.336, 11.002, 23.698], [3.118, 2.655, 16.341], [7.894, 11.001, 23.648], [7.936, 9.25, 21.691], [5.41, 2.248, 21.88], [1.761, 2.598, 17.964], [2.644, 10.998, 23.645], [7.017, 9.445, 17.851], [1.48, 3.986, 20.074], [2.688, 2.253, 21.69], [7.302, 2.396, 17.759], [2.686, 9.252, 21.686], [9.121, 4.348, 19.51], [5.086, 10.997, 23.695], [5.084, 7.495, 23.697], [6.542, 5.549, 17.886], [5.51, 10.749, 18.079], [1.274, 11.003, 22.172], [3.062, 2.114, 19.657], [7.937, 5.749, 21.693], [10.335, 7.499, 23.699], [4.219, 9.359, 17.81], [7.892, 7.503, 23.648], [7.078, 11.062, 19.907], [6.528, 3.997, 22.173], [8.144, 2.395, 19.634], [1.278, 4.003, 22.174], [4.23, 10.89, 19.86], [6.794, 7.548, 20.11], [7.939, 2.252, 21.692], [3.565, 4.689, 17.56], [7.896, 4.0, 23.65], [2.87, 5.5, 19.446], [3.937, 9.246, 23.271], [9.187, 9.25, 23.276], [7.637, 5.806, 19.502], [6.524, 7.497, 22.174], [9.19, 5.749, 23.277], [2.643, 7.502, 23.641], [3.942, 2.247, 23.274], [1.067, 5.84, 18.088], [0.206, 3.957, 18.405], [6.525, 10.998, 22.173], [0.159, 9.252, 21.886], [4.128, 3.949, 19.837], [6.685, 3.889, 19.964], [4.344, 2.074, 18.03], [1.596, 9.105, 17.769], [9.191, 2.252, 23.277], [3.046, 9.192, 19.433], [0.16, 2.256, 21.886], [2.688, 5.747, 21.688], [1.273, 7.501, 22.17], [7.62, 2.539, 15.006], [1.301, 7.674, 20.111], [0.158, 5.751, 21.884], [9.64, 0.954, 16.465], [3.287, 7.093, 16.405], [5.214, 3.351, 16.032], [4.173, 2.224, 14.138], [4.356, 3.817, 10.063], [9.647, 3.755, 16.654], [3.705, 9.874, 14.372], [6.218, 0.825, 13.588], [9.817, 9.61, 18.776], [8.596, 2.349, 16.45], [10.358, 5.052, 14.272], [6.585, 5.514, 12.769], [7.176, 7.51, 16.015], [5.896, 1.965, 15.02], [7.702, 7.718, 11.074]]}, "run_times": ["melt and quench of 2 cells with the learned potential PET-MAD, 64 runs (159 atoms): 2,054 to 6,371 s each on 4 vCPUs (AMD EPYC, Intel Xeon).", "r²SCAN relaxation, 125 runs (159 atoms): 105 to 773 s each on 16 vCPUs (AMD EPYC, Intel Xeon).", "HSE06 single point, 4 runs (159 atoms): 440 to 1,208 s each on 16 vCPUs (AMD EPYC, Intel Xeon)."]}